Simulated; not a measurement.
{"material": "amorphous SiO₂/largely crystalline HfO₂ with an oxide layer of 50% Lu and 50% Mo", "family": "dipole layers between amorphous silica and largely crystalline hafnia", "design": {"dopant": "Lu", "codopant": "Mo", "share": 50}, "added_cations_1e14_per_cm2": {"Lu": 3.63, "Mo": 3.63}, "method": "Learned potentials made this structure. NEP89 quenched the two films, and PET-MAD relaxed them, and then, with every mass set to 25 u, melted the middle of the stack at 5000 K, held it at 3200 K for 4.5 ps, cooled it to 1400 K in 9 ps and then to 100 K, and relaxed it. r²SCAN at 500 eV (PAW, Γ point, dipole correction) then relaxed it for up to 12 steps, towards 0.12 eV/Å. Atoms tagged 0 stayed where the potentials put them, and those tagged 2 moved as one body. The undoped stacks' and crystalline oxides' values were calculated beforehand in the DFT code, with the same PAW files. A threshold shift is the vacuum step of a blank, which is the same stack with a layer of HfO₂, less this stack's.", "check_against_measurements": "This method missed its check: for six elements, differences between mean shifts were 0.32 V off, where 0.25 was allowed and predicting no change gives 0.44. That supports a large change's direction, and not its size. The other quantities are unchecked. No measured shift was compared for Lu. No measured shift was compared for Mo.", "limits": "There is no silicon channel, gate metal or fixed charge, and the layer was put at the interface by hand. The potentials have no explicit long-range electrostatics. PET-MAD's energies favour large dipoles more than r²SCAN's do, so it probably exaggerates differences between layers. The slab's free faces can set its gap. The melt's height is fixed by an assumed volume for each oxide, which the added thickness mostly repeats.", "note": "This is one small glass. Its step scatters from glass to glass by 0.6 to 1.2 V, depending on the layer, so only the mean of many is a prediction. A state's shares are as the DFT code divides it among the atoms, and another division would give other shares.", "zero_of_the_shifts": "The blank only adds HfO₂ to HfO₂, which should shift nothing, yet its vacuum step lies 0.26 ± 0.05 V from that of the stack with no layer, for an unknown cause. So the zero of these shifts is unsure by about that much, and those from the blank were mostly more negative than the measured ones. This layer's mean shift is negative from the blank and positive from the stack with no layer, so the calculation doesn't show which way it moves a threshold.", "threshold_shift_of_all_cells_V": {"mean": -0.122, "standard_error": 0.081, "cells": 127, "mean_from_the_stack_with_no_layer": 0.147}, "r2SCAN": {"vacuum_step_hafnia_less_silica_eV": -0.577, "slab_gap_eV": 1.576, "highest_filled_state_shares": {"O": 0.95, "Si": 0.0, "Hf": 0.05, "Lu": 0.0, "Mo": 0.0}, "lowest_empty_state_shares": {"O": 0.4, "Si": 0.0, "Hf": 0.0, "Lu": 0.01, "Mo": 0.59}, "threshold_shift_V": -1.067, "largest_force_left_eV_per_angstrom": 1.378, "dopants": {"Lu": {"effective_coordination_number": 4.86, "oxygen_bond_angstrom": 2.196, "share_of_its_oxygens_on_Si": 0.39, "share_of_its_oxygens_on_Hf": 0.61}, "Mo": {"effective_coordination_number": 3.74, "oxygen_bond_angstrom": 1.774, "share_of_its_oxygens_on_Si": 0.25, "share_of_its_oxygens_on_Hf": 0.44}}, "Si_O_Si_bridges": 42, "oxygens_on_one_Si": 12, "O_O_bonds": 0}, "structure_from_the_learned_potentials": {"cell_angstrom": [10.5, 10.5, 30.0], "elements": "O O O O O O Si Si Si O O O Si O Si Si Si Si O O O O O Si O O O Si O O Si O O O Si O O O Si O O Si O O O O O Si Si O Si O O O O O Si O O Si O Si O Si Si Si O O Si O O O O Hf Hf O Hf Hf O O Hf O O O Hf O O O O O O O Hf O Hf O O O O O Hf Hf O O O Hf Hf Hf O Hf O Hf O O O Hf O Hf O O O O O Hf O O O O O Hf O O Hf O Hf O O O Hf O O Hf Hf O Lu O Mo Mo O O O O Mo O O O O O O O Lu O Lu O O Lu O O Mo O", "tags": "11001100000011010001100001110101101101101100000100001011100001010101011112222112122221212122212121222122211211112112121221211112221211111111221211111111111111111111111111", "positions_angstrom": [[0.363, 4.028, 14.876], [3.632, 4.503, 18.932], [2.245, 6.961, 6.012], [9.739, 0.756, 5.225], [0.776, 1.344, 11.112], [6.592, 10.113, 10.406], [4.377, 3.445, 6.793], [8.325, 4.834, 6.574], [2.793, 5.748, 6.94], [3.972, 4.904, 6.161], [1.731, 2.239, 8.864], [9.006, 8.667, 5.553], [3.832, 9.314, 11.323], [2.594, 9.041, 12.289], [6.05, 4.673, 8.802], [7.871, 9.737, 11.298], [5.438, 9.182, 6.63], [8.047, 7.608, 6.35], [8.058, 1.578, 6.996], [1.316, 3.974, 10.934], [4.194, 8.001, 10.464], [2.16, 9.079, 7.763], [0.265, 2.458, 6.802], [9.608, 6.411, 8.585], [4.755, 3.789, 8.354], [7.186, 4.02, 9.801], [0.076, 9.641, 12.488], [9.702, 0.128, 15.868], [3.973, 8.956, 5.954], [8.898, 2.286, 13.847], [6.451, 1.424, 6.874], [7.699, 0.102, 12.687], [7.238, 5.667, 14.157], [10.213, 9.863, 7.432], [8.675, 4.23, 10.438], [9.711, 3.104, 9.839], [1.187, 9.284, 5.355], [5.525, 6.002, 9.531], [1.888, 5.299, 11.668], [9.506, 5.06, 7.686], [9.289, 5.817, 10.047], [9.746, 2.882, 15.107], [5.422, 9.258, 8.273], [1.712, 4.614, 7.412], [3.032, 2.526, 6.68], [6.487, 8.022, 6.223], [5.645, 2.652, 6.162], [4.02, 6.57, 9.742], [9.346, 2.083, 6.136], [3.34, 6.514, 8.253], [2.411, 8.58, 6.227], [6.914, 4.845, 7.421], [6.266, 1.64, 14.14], [8.411, 7.38, 7.959], [0.814, 9.46, 9.894], [9.085, 10.489, 10.529], [0.764, 2.66, 10.171], [0.404, 7.352, 8.356], [8.251, 6.157, 5.637], [1.647, 2.975, 7.434], [6.047, 0.08, 6.07], [0.109, 10.359, 11.052], [5.942, 1.275, 8.407], [7.81, 1.077, 13.911], [10.173, 9.781, 5.811], [5.486, 10.483, 9.322], [8.738, 3.546, 5.652], [4.093, 0.03, 10.227], [0.667, 8.96, 8.376], [0.928, 6.576, 11.929], [0.094, 9.5, 15.188], [0.635, 1.203, 19.697], [5.807, 8.456, 16.67], [2.074, 4.438, 23.242], [9.071, 4.432, 23.248], [0.322, 0.297, 22.951], [0.327, 7.022, 24.344], [7.311, 7.996, 20.704], [5.498, 9.727, 21.031], [7.325, 5.547, 22.964], [9.474, 0.059, 19.486], [7.325, 0.298, 22.958], [5.576, 5.878, 24.775], [0.306, 3.019, 22.76], [3.823, 1.769, 24.343], [8.916, 6.927, 20.774], [2.072, 0.629, 24.76], [0.923, 3.633, 18.616], [5.571, 3.066, 24.728], [8.537, 1.757, 19.935], [2.082, 8.322, 24.707], [3.841, 8.271, 22.755], [0.318, 1.77, 24.343], [4.8, 6.932, 14.793], [3.832, 7.024, 24.343], [1.395, 6.234, 20.107], [9.078, 8.319, 24.721], [4.942, 9.801, 12.56], [2.078, 5.882, 24.767], [2.066, 3.068, 24.71], [5.577, 9.684, 23.239], [0.292, 7.708, 20.752], [9.074, 0.624, 24.768], [3.827, 0.298, 22.949], [5.582, 8.32, 24.718], [7.342, 3.253, 20.662], [5.384, 0.585, 19.218], [5.577, 4.433, 23.251], [4.453, 4.099, 14.388], [3.577, 8.804, 16.778], [0.377, 6.23, 17.173], [1.13, 8.37, 13.617], [5.569, 0.624, 24.766], [7.358, 4.097, 18.849], [2.092, 8.96, 21.085], [7.321, 1.77, 24.35], [2.08, 3.741, 21.128], [9.073, 9.683, 23.241], [3.467, 1.591, 13.387], [9.08, 5.876, 24.772], [3.831, 3.019, 22.762], [4.355, 9.385, 18.741], [3.829, 5.546, 22.958], [4.001, 3.33, 20.475], [5.723, 1.958, 20.571], [9.164, 4.111, 21.116], [5.613, 4.353, 21.16], [9.065, 3.067, 24.726], [7.319, 3.017, 22.765], [2.075, 9.688, 23.235], [8.983, 9.532, 21.134], [0.324, 5.544, 22.958], [4.006, 8.42, 20.546], [10.164, 6.994, 14.121], [0.299, 3.094, 20.468], [6.201, 1.565, 17.663], [0.01, 8.732, 19.107], [7.4, 9.503, 18.958], [1.972, 5.494, 18.397], [8.622, 7.732, 16.49], [0.321, 8.269, 22.758], [7.33, 7.024, 24.35], [6.969, 3.307, 17.228], [7.331, 8.268, 22.76], [9.192, 6.544, 12.225], [8.195, 0.277, 15.275], [7.292, 8.235, 17.564], [4.738, 0.577, 13.83], [3.632, 1.65, 19.167], [8.645, 3.643, 16.08], [2.293, 4.75, 13.171], [9.565, 10.288, 17.428], [5.63, 5.455, 14.842], [2.148, 10.101, 17.268], [10.426, 1.616, 15.869], [8.68, 4.498, 12.002], [4.341, 10.322, 15.345], [5.497, 7.148, 20.665], [3.215, 5.664, 10.816], [2.514, 2.558, 15.84], [1.908, 1.619, 17.915], [2.289, 8.21, 15.29], [0.653, 8.398, 17.107], [2.728, 7.4, 17.905], [5.957, 4.916, 16.535], [9.536, 5.812, 15.698], [7.118, 6.897, 18.606], [8.087, 8.193, 11.604], [2.527, 4.027, 14.878], [2.59, 5.237, 16.069]]}, "structure_after_r2SCAN": {"cell_angstrom": [10.5, 10.5, 30.0], "elements": "O O O O O O Si Si Si O O O Si O Si Si Si Si O O O O O Si O O O Si O O Si O O O Si O O O Si O O Si O O O O O Si Si O Si O O O O O Si O O Si O Si O Si Si Si O O Si O O O O Hf Hf O Hf Hf O O Hf O O O Hf O O O O O O O Hf O Hf O O O O O Hf Hf O O O Hf Hf Hf O Hf O Hf O O O Hf O Hf O O O O O Hf O O O O O Hf O O Hf O Hf O O O Hf O O Hf Hf O Lu O Mo Mo O O O O Mo O O O O O O O Lu O Lu O O Lu O O Mo O", "tags": "11001100000011010001100001110101101101101100000100001011100001010101011112222112122221212122212121222122211211112112121221211112221211111111221211111111111111111111111111", "positions_angstrom": [[0.773, 3.85, 14.746], [4.083, 4.257, 18.711], [2.245, 6.961, 6.012], [9.739, 0.756, 5.225], [0.813, 1.319, 11.125], [6.718, 10.04, 10.281], [4.377, 3.445, 6.793], [8.325, 4.834, 6.574], [2.793, 5.748, 6.94], [3.972, 4.904, 6.161], [1.731, 2.239, 8.864], [9.006, 8.667, 5.553], [3.994, 9.292, 11.335], [2.7, 9.123, 12.224], [6.05, 4.673, 8.802], [7.853, 9.721, 11.343], [5.438, 9.182, 6.63], [8.047, 7.608, 6.35], [8.058, 1.578, 6.996], [1.361, 3.943, 10.922], [4.193, 7.991, 10.4], [2.16, 9.079, 7.763], [0.265, 2.458, 6.802], [9.608, 6.411, 8.585], [4.755, 3.789, 8.354], [7.192, 4.041, 9.823], [0.179, 9.535, 12.524], [10.053, -0.067, 15.722], [3.973, 8.956, 5.954], [9.404, 2.126, 13.611], [6.451, 1.424, 6.874], [7.417, 0.267, 12.634], [7.51, 5.712, 14.356], [10.213, 9.863, 7.432], [8.682, 4.253, 10.468], [9.717, 3.11, 9.894], [1.187, 9.284, 5.355], [5.588, 6.051, 9.465], [2.024, 5.246, 11.607], [9.506, 5.06, 7.686], [9.298, 5.834, 10.052], [10.171, 2.7, 14.952], [5.422, 9.258, 8.273], [1.712, 4.614, 7.412], [3.032, 2.526, 6.68], [6.487, 8.022, 6.223], [5.645, 2.652, 6.162], [4.07, 6.563, 9.701], [9.346, 2.083, 6.136], [3.34, 6.514, 8.253], [2.411, 8.58, 6.227], [6.914, 4.845, 7.421], [6.782, 1.764, 14.466], [8.411, 7.38, 7.959], [0.777, 9.459, 9.891], [9.118, 10.488, 10.727], [0.777, 2.633, 10.186], [0.404, 7.352, 8.356], [8.251, 6.157, 5.637], [1.647, 2.975, 7.434], [6.047, 0.08, 6.07], [0.172, 10.319, 11.129], [5.942, 1.275, 8.407], [8.157, 1.108, 13.836], [10.173, 9.781, 5.811], [5.538, 10.478, 9.309], [8.738, 3.546, 5.652], [4.226, 0.056, 10.297], [0.667, 8.96, 8.376], [1.086, 6.543, 11.813], [0.571, 9.356, 15.176], [1.111, 1.018, 19.422], [6.57, 8.823, 16.412], [2.553, 4.246, 23.028], [9.55, 4.24, 23.034], [0.802, 0.104, 22.736], [0.807, 6.829, 24.129], [7.721, 7.823, 20.459], [5.904, 9.492, 20.849], [7.805, 5.355, 22.749], [9.909, -0.074, 19.313], [7.805, 0.106, 22.743], [6.056, 5.686, 24.56], [0.786, 2.826, 22.545], [4.303, 1.576, 24.129], [9.386, 6.82, 20.425], [2.552, 0.436, 24.546], [1.35, 3.479, 18.448], [6.05, 2.874, 24.513], [9.199, 1.674, 19.949], [2.562, 8.129, 24.492], [4.321, 8.078, 22.54], [0.798, 1.578, 24.128], [5.122, 6.866, 15.408], [4.312, 6.832, 24.128], [1.986, 6.26, 19.895], [9.557, 8.127, 24.506], [5.194, 9.489, 12.51], [2.558, 5.69, 24.552], [2.545, 2.876, 24.495], [6.057, 9.491, 23.024], [0.726, 7.65, 20.518], [9.553, 0.431, 24.554], [4.306, 0.106, 22.734], [6.062, 8.128, 24.504], [7.825, 3.143, 20.442], [5.86, 0.311, 19.104], [6.056, 4.24, 23.036], [4.764, 4.237, 14.177], [4.168, 8.591, 16.559], [0.791, 6.002, 17.061], [1.422, 8.271, 13.568], [6.048, 0.431, 24.551], [7.852, 3.755, 18.521], [2.558, 8.872, 20.882], [7.801, 1.578, 24.136], [2.54, 3.58, 20.9], [9.552, 9.49, 23.026], [4.25, 1.492, 13.11], [9.56, 5.684, 24.558], [4.311, 2.827, 22.547], [4.844, 9.097, 18.528], [4.309, 5.353, 22.744], [4.454, 3.11, 20.285], [6.274, 1.763, 20.346], [9.629, 4.027, 20.906], [6.078, 4.166, 20.925], [9.544, 2.874, 24.511], [7.799, 2.824, 22.55], [2.555, 9.495, 23.02], [9.609, 9.361, 20.945], [0.803, 5.352, 22.743], [4.414, 8.155, 20.35], [10.48, 6.827, 14.076], [0.702, 2.892, 20.273], [6.675, 1.221, 17.507], [0.519, 8.702, 18.83], [7.837, 9.528, 19.015], [2.422, 5.273, 18.257], [9.224, 7.677, 16.323], [0.801, 8.077, 22.543], [7.809, 6.831, 24.135], [7.344, 2.93, 16.943], [7.811, 8.076, 22.545], [9.366, 6.6, 12.235], [8.676, 0.007, 14.882], [7.984, 8.493, 17.34], [5.441, 0.46, 13.646], [4.094, 1.423, 19.027], [9.013, 3.442, 15.837], [2.524, 4.74, 13.086], [9.536, 10.135, 17.232], [5.904, 5.382, 14.996], [2.739, 9.915, 17.023], [10.757, 1.42, 15.772], [8.706, 4.567, 12.029], [4.793, 10.291, 15.104], [5.958, 6.928, 20.442], [3.339, 5.574, 10.74], [2.92, 2.418, 15.579], [2.381, 1.376, 17.764], [2.734, 8.037, 15.057], [1.25, 8.128, 16.919], [3.212, 7.19, 17.61], [6.149, 4.468, 16.482], [9.839, 5.662, 15.664], [7.544, 7.103, 18.279], [8.036, 8.214, 11.794], [2.866, 3.925, 14.726], [2.908, 5.052, 15.991]]}, "run_times": ["melt and quench of 2 cells with the learned potential PET-MAD, 64 runs (170 atoms): 2,502 to 6,261 s each on 4 vCPUs (AMD EPYC, Intel Xeon).", "r²SCAN relaxation, 128 runs (170 atoms): 121 to 1,230 s each on 16 vCPUs (AMD EPYC, Intel Xeon).", "HSE06 single point, 4 runs (170 atoms): 420 to 879 s each on 16 vCPUs (AMD EPYC)."]}